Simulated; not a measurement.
{"series": "A metal's adatom takes a ligand from the terrace and desorbs (the element that it takes: Cl; the atoms of that element that it already has: 3; its other ligands, which are O atoms: 0; the atoms of that element on the cell's terrace: 1)", "what_changes": "the metal and its face", "about": "These values are gathered from the members' own records, and the series may have further members that aren't given here. A pair of members is compared in the methods that have both. The methods disagree on it if two put it in opposite orders, each by more than any stated margin, and it's otherwise too close to tell if one is within that margin. Signs are counted likewise. A percentage is null where the mean size is within the margin. Agreement between methods doesn't show that they're right.", "quantities": [{"quantity": "the barrier to the ligand's uptake, from the lowest earlier minimum, in eV", "methods_and_checks": [{"for": ["Ir on Ir(111)", "Mo on Mo(110)", "Nb on Nb(110)", "Pt on Pt(111)", "Re on Re(0001)", "Ru on Ru(0001)", "Ru on RuAl(110)", "Ta on Ta(110)", "W on W(110)"], "about": "Plane-wave PAW DFT on slabs in the DFT code, with no zero-point terms. A learned potential proposed the structures, r²SCAN+rVV10 converged them, and any other method is a single point on those. This sort of step hasn't been checked against measurements. In a related check of 14 measured bonds of H, O, Cl and I atoms to metals, r²SCAN+rVV10 overbound by a mean 12% (28% in the four with a halogen), where RPBE erred by 5%. RPBE has no dispersion term, so can put a state that dispersion binds, as it does a large adsorbed molecule, far too high. The methods' agreement is therefore also counted without it. Each member's path starts from just one arrangement. So a difference of several tenths of an eV, or as much as a barrier itself, may only reflect the side from which the ligand comes, or a missed path."}, {"for": ["Ru on Ru(10-10)", "Ti on Ti(0001)"], "about": "Plane-wave PAW DFT on slabs in the DFT code, with no zero-point terms. A learned potential proposed the structures, r²SCAN+rVV10 converged them, and any other method is a single point on those. This sort of step hasn't been checked against measurements. In a related check of 14 measured bonds of H, O, Cl and I atoms to metals, r²SCAN+rVV10 overbound by a mean 12% (28% in the four with a halogen), where RPBE erred by 5%. The methods' agreement is therefore also counted without them. Each member's path starts from just one arrangement. So a difference of several tenths of an eV, or as much as a barrier itself, may only reflect the side from which the ligand comes, or a missed path."}], "members": [{"member": "Ir on Ir(111)", "note": "Its own record lists a doubt. ", "r²SCAN+rVV10": 0.58, "rev-vdW-DF2": 0.52, "RPBE": 0.55}, {"member": "Mo on Mo(110)", "note": "No path was found. One of its adsorbed product's ligands still sits in a hollow of the terrace."}, {"member": "Nb on Nb(110)", "note": "Its own record lists a doubt. The barrier counts from before a move of 1.8 Å to the path's start, whose own saddle wasn't located. Its path ends 0.20 eV above the lowest adsorbed product found. ", "r²SCAN+rVV10": 0.44, "rev-vdW-DF2": 0.39, "RPBE": 0.4}, {"member": "Pt on Pt(111)", "note": "Its own record lists a doubt."}, {"member": "Re on Re(0001)", "note": "Its own record lists a doubt. It counts from a form of the surface 0.11 eV below the prepared one. The barrier counts from before a move of 3.0 Å to the path's start, whose own saddle wasn't located. ", "r²SCAN+rVV10": 0.92, "rev-vdW-DF2": 0.71, "RPBE": 0.74}, {"member": "Ru on Ru(0001)", "note": "No path was found. It counts from a form of the surface 0.40 eV below the prepared one."}, {"member": "Ru on Ru(10-10)", "note": "Its own record lists a doubt.", "r²SCAN+rVV10": 0.54, "rev-vdW-DF2": 0.61, "RPBE": 0.54}, {"member": "Ru on RuAl(110)", "note": "No path was found. It counts from a form of the surface 0.21 eV below the prepared one."}, {"member": "Ta on Ta(110)", "note": "Its own record lists a doubt. The barrier counts from before a move of 1.8 Å to the path's start, whose own saddle wasn't located. Its path ends 0.24 eV above the lowest adsorbed product found. ", "r²SCAN+rVV10": 0.8, "rev-vdW-DF2": 0.75, "RPBE": 0.63}, {"member": "Ti on Ti(0001)", "note": "No path was found. It counts from a form of the surface 0.23 eV below the prepared one. One of its adsorbed product's ligands still sits in a hollow of the terrace."}, {"member": "W on W(110)", "note": "No path was found."}]}, {"quantity": "the reaction energy of the ligand's uptake, to the lowest adsorbed product found, in eV", "methods_and_checks": [{"for": ["Ir on Ir(111)", "Mo on Mo(110)", "Nb on Nb(110)", "Pt on Pt(111)", "Re on Re(0001)", "Ru on Ru(0001)", "Ru on RuAl(110)", "Ta on Ta(110)", "W on W(110)"], "about": "Plane-wave PAW DFT on slabs in the DFT code, with no zero-point terms. A learned potential proposed the structures, r²SCAN+rVV10 converged them, and any other method is a single point on those. This sort of step hasn't been checked against measurements. In a related check of 14 measured bonds of H, O, Cl and I atoms to metals, r²SCAN+rVV10 overbound by a mean 12% (28% in the four with a halogen), where RPBE erred by 5%. RPBE has no dispersion term, so can put a state that dispersion binds, as it does a large adsorbed molecule, far too high. The methods' agreement is therefore also counted without it."}, {"for": ["Ru on Ru(10-10)", "Ti on Ti(0001)"], "about": "Plane-wave PAW DFT on slabs in the DFT code, with no zero-point terms. A learned potential proposed the structures, r²SCAN+rVV10 converged them, and any other method is a single point on those. This sort of step hasn't been checked against measurements. In a related check of 14 measured bonds of H, O, Cl and I atoms to metals, r²SCAN+rVV10 overbound by a mean 12% (28% in the four with a halogen), where RPBE erred by 5%. The methods' agreement is therefore also counted without them."}], "members": [{"member": "Ir on Ir(111)", "note": "Its own record lists a doubt.", "r²SCAN+rVV10": -0.09, "rev-vdW-DF2": -0.02, "RPBE": 0.25}, {"member": "Mo on Mo(110)", "note": "Its own record lists a doubt. One of its adsorbed product's ligands still sits in a hollow of the terrace.", "r²SCAN+rVV10": 0.22, "rev-vdW-DF2": 0.18, "RPBE": 0.06}, {"member": "Nb on Nb(110)", "note": "Its own record lists a doubt.", "r²SCAN+rVV10": 0.19, "rev-vdW-DF2": 0.16, "RPBE": 0.21}, {"member": "Pt on Pt(111)", "note": "Its own record lists a doubt.", "r²SCAN+rVV10": 0.01, "rev-vdW-DF2": -0.04, "RPBE": 0.19}, {"member": "Re on Re(0001)", "note": "Its own record lists a doubt. It counts from a form of the surface 0.11 eV below the prepared one.", "r²SCAN+rVV10": 0.7, "rev-vdW-DF2": 0.55, "RPBE": 0.66}, {"member": "Ru on Ru(0001)", "note": "Its own record lists a doubt. It counts from a form of the surface 0.40 eV below the prepared one.", "r²SCAN+rVV10": 0.19, "rev-vdW-DF2": 0.12, "RPBE": 0.19}, {"member": "Ru on Ru(10-10)", "note": "Its own record lists a doubt."}, {"member": "Ru on RuAl(110)", "note": "Its own record lists a doubt. It counts from a form of the surface 0.21 eV below the prepared one.", "r²SCAN+rVV10": -0.18, "RPBE": -0.5}, {"member": "Ta on Ta(110)", "note": "Its own record lists a doubt. r²SCAN+rVV10 chose that product, and in RPBE the path's end is lower.", "r²SCAN+rVV10": 0.51, "rev-vdW-DF2": 0.57}, {"member": "Ti on Ti(0001)", "note": "Its own record lists a doubt. It counts from a form of the surface 0.23 eV below the prepared one. One of its adsorbed product's ligands still sits in a hollow of the terrace.", "r²SCAN+rVV10": 0.55, "rev-vdW-DF2": 0.46}, {"member": "W on W(110)", "note": "Its own record lists a doubt.", "rev-vdW-DF2": 0.55, "RPBE": 0.81}]}, {"quantity": "the desorption energy of the lowest adsorbed product found, in eV", "methods_and_checks": [{"for": ["Ir on Ir(111)", "Mo on Mo(110)", "Nb on Nb(110)", "Pt on Pt(111)", "Re on Re(0001)", "Ru on Ru(0001)", "Ru on RuAl(110)", "Ta on Ta(110)", "W on W(110)"], "about": "Plane-wave PAW DFT on slabs in the DFT code, with no zero-point terms. A learned potential proposed the structures, r²SCAN+rVV10 converged them, and any other method is a single point on those. This sort of step hasn't been checked against measurements. In a related check of 14 measured bonds of H, O, Cl and I atoms to metals, r²SCAN+rVV10 overbound by a mean 12% (28% in the four with a halogen), where RPBE erred by 5%. RPBE has no dispersion term, so can put a state that dispersion binds, as it does a large adsorbed molecule, far too high. The methods' agreement is therefore also counted without it."}, {"for": ["Ru on Ru(10-10)", "Ti on Ti(0001)"], "about": "Plane-wave PAW DFT on slabs in the DFT code, with no zero-point terms. A learned potential proposed the structures, r²SCAN+rVV10 converged them, and any other method is a single point on those. This sort of step hasn't been checked against measurements. In a related check of 14 measured bonds of H, O, Cl and I atoms to metals, r²SCAN+rVV10 overbound by a mean 12% (28% in the four with a halogen), where RPBE erred by 5%. The methods' agreement is therefore also counted without them."}], "members": [{"member": "Ir on Ir(111)", "note": "Its own record lists a doubt.", "r²SCAN+rVV10": 5.18, "rev-vdW-DF2": 4.63, "RPBE": 2.42}, {"member": "Mo on Mo(110)", "note": "Its own record lists a doubt. One of its adsorbed product's ligands still sits in a hollow of the terrace.", "r²SCAN+rVV10": 5.91, "rev-vdW-DF2": 5.73, "RPBE": 3.57}, {"member": "Nb on Nb(110)", "note": "Its own record lists a doubt.", "r²SCAN+rVV10": 6.17, "rev-vdW-DF2": 5.55, "RPBE": 3.3}, {"member": "Pt on Pt(111)", "note": "Its own record lists a doubt.", "r²SCAN+rVV10": 4.95, "rev-vdW-DF2": 4.24, "RPBE": 2.14}, {"member": "Re on Re(0001)", "note": "Its own record lists a doubt.", "r²SCAN+rVV10": 5.46, "rev-vdW-DF2": 5.18, "RPBE": 3.01}, {"member": "Ru on Ru(0001)", "note": "Its own record lists a doubt.", "r²SCAN+rVV10": 6.67, "rev-vdW-DF2": 6.35, "RPBE": 3.98}, {"member": "Ru on Ru(10-10)", "note": "Its own record lists a doubt.", "r²SCAN+rVV10": 7.94, "rev-vdW-DF2": 7.64, "RPBE": 5.45}, {"member": "Ru on RuAl(110)", "note": "Its own record lists a doubt.", "r²SCAN+rVV10": 6.32, "rev-vdW-DF2": 6.17, "RPBE": 4.2}, {"member": "Ta on Ta(110)", "note": "Its own record lists a doubt. r²SCAN+rVV10 chose that product, and in RPBE the path's end is lower.", "r²SCAN+rVV10": 5.34, "rev-vdW-DF2": 4.62, "RPBE": 2.34}, {"member": "Ti on Ti(0001)", "note": "Its own record lists a doubt. One of its adsorbed product's ligands still sits in a hollow of the terrace.", "r²SCAN+rVV10": 5.25, "rev-vdW-DF2": 5.26, "RPBE": 3.19}, {"member": "W on W(110)", "note": "Its own record lists a doubt.", "r²SCAN+rVV10": 5.56, "rev-vdW-DF2": 5.4, "RPBE": 3.29}], "agreement": {"margin": 0.03, "rev-vdW-DF2 against r²SCAN+rVV10": {"on_each_member's_sign": {"agree": 11, "disagree": 0}, "on_each_pair's_order": {"agree": 51, "disagree": 3, "too_close_to_tell": 1}, "mean_difference": -0.362, "mean_absolute_difference_as_percent_of_the_mean_size": 6.2, "mean_absolute_difference_in_changes_between_members_as_percent_of_their_mean_size": 30.7}, "RPBE against r²SCAN+rVV10": {"on_each_member's_sign": {"agree": 11, "disagree": 0}, "on_each_pair's_order": {"agree": 49, "disagree": 5, "too_close_to_tell": 1}, "mean_difference": -2.53, "mean_absolute_difference_as_percent_of_the_mean_size": 43.0, "mean_absolute_difference_in_changes_between_members_as_percent_of_their_mean_size": 39.6}}}, {"quantity": "the reaction energy, to the product in the gas, in eV", "methods_and_checks": [{"for": ["Ir on Ir(111)", "Mo on Mo(110)", "Nb on Nb(110)", "Pt on Pt(111)", "Re on Re(0001)", "Ru on Ru(0001)", "Ru on RuAl(110)", "Ta on Ta(110)", "W on W(110)"], "about": "Plane-wave PAW DFT on slabs in the DFT code, with no zero-point terms. A learned potential proposed the structures, r²SCAN+rVV10 converged them, and any other method is a single point on those. This sort of step hasn't been checked against measurements. In a related check of 14 measured bonds of H, O, Cl and I atoms to metals, r²SCAN+rVV10 overbound by a mean 12% (28% in the four with a halogen), where RPBE erred by 5%. RPBE has no dispersion term, so can put a state that dispersion binds, as it does a large adsorbed molecule, far too high. The methods' agreement is therefore also counted without it."}, {"for": ["Ru on Ru(10-10)", "Ti on Ti(0001)"], "about": "Plane-wave PAW DFT on slabs in the DFT code, with no zero-point terms. A learned potential proposed the structures, r²SCAN+rVV10 converged them, and any other method is a single point on those. This sort of step hasn't been checked against measurements. In a related check of 14 measured bonds of H, O, Cl and I atoms to metals, r²SCAN+rVV10 overbound by a mean 12% (28% in the four with a halogen), where RPBE erred by 5%. The methods' agreement is therefore also counted without them."}], "members": [{"member": "Ir on Ir(111)", "note": "Its own record lists a doubt.", "r²SCAN+rVV10": 5.09, "rev-vdW-DF2": 4.62, "RPBE": 2.68}, {"member": "Mo on Mo(110)", "note": "Its own record lists a doubt. One of its adsorbed product's ligands still sits in a hollow of the terrace.", "r²SCAN+rVV10": 6.13, "rev-vdW-DF2": 5.91, "RPBE": 3.62}, {"member": "Nb on Nb(110)", "note": "Its own record lists a doubt.", "r²SCAN+rVV10": 6.36, "rev-vdW-DF2": 5.71, "RPBE": 3.52}, {"member": "Pt on Pt(111)", "note": "Its own record lists a doubt.", "r²SCAN+rVV10": 4.96, "rev-vdW-DF2": 4.2, "RPBE": 2.34}, {"member": "Re on Re(0001)", "note": "Its own record lists a doubt. It counts from a form of the surface 0.11 eV below the prepared one.", "r²SCAN+rVV10": 6.16, "rev-vdW-DF2": 5.74, "RPBE": 3.67}, {"member": "Ru on Ru(0001)", "note": "Its own record lists a doubt. It counts from a form of the surface 0.40 eV below the prepared one.", "r²SCAN+rVV10": 6.85, "rev-vdW-DF2": 6.46, "RPBE": 4.18}, {"member": "Ru on Ru(10-10)", "note": "Its own record lists a doubt.", "r²SCAN+rVV10": 8.42, "rev-vdW-DF2": 8.19, "RPBE": 6.01}, {"member": "Ru on RuAl(110)", "note": "Its own record lists a doubt. It counts from a form of the surface 0.21 eV below the prepared one.", "r²SCAN+rVV10": 6.14, "rev-vdW-DF2": 5.69, "RPBE": 3.7}, {"member": "Ta on Ta(110)", "note": "Its own record lists a doubt.", "r²SCAN+rVV10": 5.85, "rev-vdW-DF2": 5.18, "RPBE": 3.11}, {"member": "Ti on Ti(0001)", "note": "Its own record lists a doubt. It counts from a form of the surface 0.23 eV below the prepared one. One of its adsorbed product's ligands still sits in a hollow of the terrace.", "r²SCAN+rVV10": 5.8, "rev-vdW-DF2": 5.72, "RPBE": 3.78}, {"member": "W on W(110)", "note": "Its own record lists a doubt.", "r²SCAN+rVV10": 6.16, "rev-vdW-DF2": 5.95, "RPBE": 4.1}], "agreement": {"margin": 0.03, "rev-vdW-DF2 against r²SCAN+rVV10": {"on_each_member's_sign": {"agree": 11, "disagree": 0}, "on_each_pair's_order": {"agree": 41, "disagree": 3, "too_close_to_tell": 11}, "mean_difference": -0.414, "mean_absolute_difference_as_percent_of_the_mean_size": 6.7, "mean_absolute_difference_in_changes_between_members_as_percent_of_their_mean_size": 26.5}, "RPBE against r²SCAN+rVV10": {"on_each_member's_sign": {"agree": 11, "disagree": 0}, "on_each_pair's_order": {"agree": 40, "disagree": 9, "too_close_to_tell": 6}, "mean_difference": -2.47, "mean_absolute_difference_as_percent_of_the_mean_size": 40.1, "mean_absolute_difference_in_changes_between_members_as_percent_of_their_mean_size": 30.3}}}]}